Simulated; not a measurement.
{"reaction": "MoCl5 + SiH4 → MoHCl4 + SiH3Cl", "what": "Exchange of Cl in molybdenum pentachloride with SiH4, giving the hydride and SiH3–Cl, in the gas", "about": "Each species is calculated as one uncharged molecule in vacuum, in its lowest form found, whatever its form in a real solid, liquid or vapour. Molecules are chosen to fill series, and some have never been made.", "series": ["Exchange of Cl in MCl5 with SiH4, giving the hydride and SiH3–Cl, in the gas", "Exchange of X in MoX5 with SiH4, giving the hydride and SiH3–X, in the gas", "Exchange of Cl in MoCl5 with a co-reactant, in the gas"], "method": {"program": "The DFT code, in Gaussian basis sets, with all electrons and scalar relativity (X2C).", "structures": "Shapes, conformers and spins were searched with the learned potential OrbMol-v2. The lowest few of each spin were then relaxed in PBE0-D3(BJ), which also gave the harmonic vibrations. That used x2c-TZVPPall on C and H, and the energies' basis on other atoms.", "energies": "Single points on those structures, each with a search for lower electronic states, in x2c-TZVPPall (quadruple zeta from K on) with added diffuse functions, and with no counterpoise correction. Open shells are unrestricted, and so is a singlet where that lowers it. Each species has the spin that is lowest in ωB97M-V, which is the main method. ωB97M(2) is a double hybrid. Its second-order term can fail badly for a partly filled d shell, above all in the first row.", "CCSD(T)": "On restricted Hartree–Fock orbitals, in x2c-TZVPPall, plus MP2's change on going to x2c-QZVPPall with added diffuse functions. Hf to Hg instead have cc-pwCVTZ-PP and cc-pwCVQZ-PP, with core potentials. The valence is correlated, with any shells just under it, and the rest is frozen. It isn't extrapolated to a complete basis.", "thermal_terms": "An ideal gas at 1 bar, of rigid rotors with PBE0-D3(BJ)'s unscaled harmonic vibrations. The entropy of modes under about 100 cm⁻¹ is damped by Grimme's formula. Only one conformer counts, so entropies and free energies of floppy molecules are rough. All the methods share these terms, and the spin–orbit shift.", "charges_and_bond_orders": "Intrinsic charges and spin populations come from the DFT code's own form of intrinsic atomic orbitals, and bond orders are Wiberg–Mayer indices in similar orbitals.", "spin_orbit_coupling": "Its shift is that of self-consistent two-component PBE0, in a triple-zeta basis with spin–orbit core potentials on heavy atoms. A light degenerate radical has its first-order lowering instead, and a free F, Cl or Br atom has its hydride's shift plus that lowering (an atom's from the DFT code's built-in PBE atom)."}, "check_against_measurements": "This reaction counts as unchecked, as the check had too few cases like it. On 30 measured exchange enthalpies (nearly all the mean, per ligand, of replacing all of a centre's halides, methyls or hydrides with HF or water), ωB97M-V is off by a mean of 5 kJ/mol (11%), and passes the marks that were set beforehand.", "check_of_the_search": "Of 139 random reactions that were searched again, with 2.5 times the effort and other random starts, 0 of 263 species and 2 of 32 saddles came out over 4 kJ/mol lower. The largest fall in a barrier was 41 kJ/mol (13%). The reaction enthalpies moved by a mean of 0.1 kJ/mol (0.04%). That leaves out 1 whose repeat hadn't ended.", "products_less_reactants": {"enthalpy_at_298_K_kJ_per_mol": {"ωB97M-V": -34.2, "PBE0-D3(BJ)": -22.5, "r²SCAN-D4": -10.3, "ωB97M(2)": -17.8, "CCSD(T)": -28.2}, "agreement": "The 5 values agree on its sign. They span 24 kJ/mol, or 70% of ωB97M-V's.", "its_parts_kJ_per_mol": {"ωB97M-V electronic energy": -37.0, "spin–orbit shift": 1.4, "PBE0-D3(BJ) zero-point energy": 3.8, "heating to 298 K": -2.4}, "PBE0-D3(BJ)_entropy_at_298_K_J_per_mol_K": 34, "ωB97M-V_Gibbs_energy_at_1_bar_kJ_per_mol": {"298 K": -44, "500 K": -51, "700 K": -56}, "D3(BJ)_dispersion's_part_of_PBE0's_value_kJ_per_mol": 4.6}, "barrier": {"path": "One step, in the reactant's spin, in which one molecule of silane passes a hydrogen to the centre and takes the ligand, through a four-membered ring. No other mechanism was searched, and one may be faster.", "search": "It's the lowest found in 16 tries with the learned potential OrbMol-v2, refined in PBE0-D3(BJ). It was followed downhill to both sides in PBE0-D3(BJ) too.", "check_against_measurements": "This kind of step is unchecked, as the check had no such case. A check on 9 measured activation energies (of β-hydride elimination from alkyls of B, Al and Ga, and of the decay of SiH4, Si2H6 and GeH4) missed its marks, as only 5 gave a saddle in PBE0. With ωB97M-V added for such saddles, 9 of the same cases give one, and ωB97M-V is off by a mean of 10 kJ/mol (6.3%), and most on Si2H6, whose saddle lies under its products. Its changes between like molecules are 83% off, and too few are clear for a verdict.", "from_the_separate_reactants_to_the_saddle_without_tunnelling": {"enthalpy_at_298_K_kJ_per_mol": {"ωB97M-V": 52.3, "PBE0-D3(BJ)": 46.5, "r²SCAN-D4": 57.5, "ωB97M(2)": 54.6, "CCSD(T)": 52.9}, "agreement": "The 5 values agree on its sign. They span 11 kJ/mol, or 21% of ωB97M-V's.", "its_parts_kJ_per_mol": {"ωB97M-V electronic energy": 47.6, "spin–orbit shift": 1.2, "PBE0-D3(BJ) zero-point energy": 7.6, "heating to 298 K": -4.1}, "PBE0-D3(BJ)_entropy_at_298_K_J_per_mol_K": -139, "ωB97M-V_Gibbs_energy_at_1_bar_kJ_per_mol": {"298 K": 94, "500 K": 123, "700 K": 152}, "D3(BJ)_dispersion's_part_of_PBE0's_value_kJ_per_mol": -19.7}, "saddle_in_PBE0-D3(BJ)": {"imaginary_wavenumber_cm⁻¹": 180, "breaking": [{"bond": "Si–H", "length_Å": 1.669, "order": 0.41}, {"bond": "Mo–Cl", "length_Å": 2.48, "order": 0.49}], "forming": [{"bond": "Mo–H", "length_Å": 1.782, "order": 0.41}, {"bond": "Cl–Si", "length_Å": 2.443, "order": 0.35}], "moving_hydrogen's_intrinsic_charge_e": -0.15, "centre's_intrinsic_charge_e": 1.16, "atoms_Å": "Mo 0.000 0.000 0.000; Cl -1.696 -0.585 -1.712; Cl -0.547 -1.895 1.129; Cl 1.091 0.699 1.838; Cl 1.476 -0.666 -1.512; Cl -0.279 2.222 -0.561; Si -2.933 0.892 -0.208; H -1.628 0.310 0.656; H -3.245 1.654 -1.430; H -2.970 1.890 0.901; H -3.861 -0.214 0.104"}}, "rates": {"method": "Transition-state theory for this one path, with no tunnelling or recrossing, for a free precursor molecule in 100 Pa of the co-reactant. It's capped where the step or its reverse would outrun the collisions of hard spheres 5 Å across. It's the forward rate alone, in the high-pressure limit, so a small molecule at a reactor's pressure can be far slower, and a surface far faster. The rates aren't checked against measurements, and an error of 10 kJ/mol changes one 8-fold at 300 °C. The methods share their entropies, whose error can be tenfold too, and isn't in the spread.", "200 °C": {"log10_of_the_rate_per_s": {"ωB97M-V": -3.2, "PBE0-D3(BJ)": -2.5, "r²SCAN-D4": -3.7, "ωB97M(2)": -3.4, "CCSD(T)": -3.2}, "spread_across_methods_in_powers_of_ten": 1.2, "in_ωB97M-V": {"set_by": "the saddle", "ΔH_kJ_per_mol": 52, "log10_of_the_prefactor_of_exp(−ΔH/RT)_per_s": 2.6}}, "300 °C": {"log10_of_the_rate_per_s": {"ωB97M-V": -2.1, "PBE0-D3(BJ)": -1.6, "r²SCAN-D4": -2.6, "ωB97M(2)": -2.3, "CCSD(T)": -2.2}, "spread_across_methods_in_powers_of_ten": 1.0, "in_ωB97M-V": {"set_by": "the saddle", "ΔH_kJ_per_mol": 52, "log10_of_the_prefactor_of_exp(−ΔH/RT)_per_s": 2.7}}, "400 °C": {"log10_of_the_rate_per_s": {"ωB97M-V": -1.4, "PBE0-D3(BJ)": -0.9, "r²SCAN-D4": -1.8, "ωB97M(2)": -1.5, "CCSD(T)": -1.4}, "spread_across_methods_in_powers_of_ten": 0.9, "in_ωB97M-V": {"set_by": "the saddle", "ΔH_kJ_per_mol": 53, "log10_of_the_prefactor_of_exp(−ΔH/RT)_per_s": 2.7}}}, "species": [{"species": "MoCl5", "name": "molybdenum pentachloride", "formula": "Cl5Mo", "spin": "doublet", "⟨S²⟩_in_ωB97M-V": 0.757, "starts_relaxed": {"by the learned potential": 16, "by DFT, until clearly higher": 6}, "in_PBE0-D3(BJ)": {"bonds_to_the_centre": [{"ligand": "Cl", "count": 2, "distances_Å": {"Mo–Cl": 2.229}, "bond_order": 1.02, "relaxed_force_constant_N_per_m": 234, "ligand's_intrinsic_charge_e": -0.21}, {"ligand": "Cl", "count": 2, "distances_Å": {"Mo–Cl": 2.291}, "bond_order": 0.89, "relaxed_force_constant_N_per_m": 210, "ligand's_intrinsic_charge_e": -0.31}, {"ligand": "Cl", "count": 1, "distances_Å": {"Mo–Cl": 2.205}, "bond_order": 1.07, "relaxed_force_constant_N_per_m": 226, "ligand's_intrinsic_charge_e": -0.17}], "angles_degrees": {"Cl–Mo–Cl": [89, 93, 119, 121, 174]}, "centre's_charge_e": {"intrinsic": 1.2, "Bader": 2.09}, "centre's_intrinsic_spin_population": 0.89, "dipole_moment_D": 0.82, "highest_filled_level_eV": -7.73, "orbital_gap_eV": 2.44, "zero_point_energy_kJ_per_mol": 17.7, "entropy_at_298_K_J_per_mol_K": 401, "strongest_harmonic_infrared_bands_[cm⁻¹,km/mol]": [[151, 13], [180, 4], [396, 198], [429, 148], [452, 115]], "atoms_Å": "Mo 0.000 0.000 0.000; Cl -1.721 0.029 -1.417; Cl -1.262 -1.284 1.418; Cl 0.102 1.559 1.590; Cl 1.571 -1.539 -0.168; Cl 1.106 1.438 -1.401"}}, {"species": "SiH4", "name": "silane", "formula": "H4Si", "smiles": "[SiH4]", "spin": "singlet"}, {"species": "MoHCl4", "name": "tetrachlorohydridomolybdenum", "formula": "HCl4Mo", "spin": "doublet", "⟨S²⟩_in_ωB97M-V": 0.757, "starts_relaxed": {"by the learned potential": 16, "by DFT, until clearly higher": 5}, "in_PBE0-D3(BJ)": {"bonds_to_the_centre": [{"ligand": "H", "count": 1, "distances_Å": {"Mo–H": 1.648}, "bond_order": 0.8, "relaxed_force_constant_N_per_m": 242, "ligand's_intrinsic_charge_e": -0.04}, {"ligand": "Cl", "count": 2, "distances_Å": {"Mo–Cl": 2.266}, "bond_order": 0.94, "relaxed_force_constant_N_per_m": 225, "ligand's_intrinsic_charge_e": -0.29}, {"ligand": "Cl", "count": 2, "distances_Å": {"Mo–Cl": 2.219}, "bond_order": 1.02, "relaxed_force_constant_N_per_m": 125, "ligand's_intrinsic_charge_e": -0.24}], "angles_degrees": {"Cl–Mo–Cl": [98, 99, 100, 116, 145], "Cl–Mo–H": [73, 122]}, "centre's_charge_e": {"intrinsic": 1.09, "Bader": 1.91}, "centre's_intrinsic_spin_population": 0.9, "dipole_moment_D": 0.12, "highest_filled_level_eV": -7.23, "orbital_gap_eV": 2.9, "zero_point_energy_kJ_per_mol": 34.4, "entropy_at_298_K_J_per_mol_K": 389, "strongest_harmonic_infrared_bands_[cm⁻¹,km/mol]": [[376, 9], [400, 163], [409, 124], [425, 28], [2059, 16]], "atoms_Å": "Mo 0.000 0.000 0.000; H -1.176 -0.368 -1.094; Cl 0.979 -1.177 -1.671; Cl 1.209 1.855 -0.149; Cl -1.930 0.918 0.753; Cl 0.464 -1.332 1.709"}}, {"species": "SiH3Cl", "name": "chlorosilane", "formula": "H3ClSi", "spin": "singlet", "starts_relaxed": {"by the learned potential": 16, "by DFT, until clearly higher": 3}, "in_PBE0-D3(BJ)": {"bonds_to_the_centre": [{"ligand": "H", "count": 3, "distances_Å": {"Si–H": 1.48}, "bond_order": 0.94, "relaxed_force_constant_N_per_m": 290, "ligand's_intrinsic_charge_e": -0.12}, {"ligand": "Cl", "count": 1, "distances_Å": {"Si–Cl": 2.055}, "bond_order": 0.91, "relaxed_force_constant_N_per_m": 284, "ligand's_intrinsic_charge_e": -0.34}], "angles_degrees": {"Cl–Si–H": [108], "H–Si–H": [110]}, "centre's_charge_e": {"intrinsic": 0.7, "Bader": 2.76}, "dipole_moment_D": 1.29, "highest_filled_level_eV": -9.04, "orbital_gap_eV": 8.58, "zero_point_energy_kJ_per_mol": 68.4, "entropy_at_298_K_J_per_mol_K": 251, "strongest_harmonic_infrared_bands_[cm⁻¹,km/mol]": [[548, 68], [654, 44], [940, 341], [2242, 52], [2255, 182]], "atoms_Å": "Si 0.000 0.000 0.000; H 1.077 -0.801 -0.624; H 0.398 1.422 0.091; H -0.330 -0.532 1.341; Cl -1.676 -0.131 -1.182"}}], "run_times": ["search over shapes, conformers and spins, with the learned potential OrbMol-v2, 4 runs (5 to 6 atoms): 10 to 22 s each on 4 vCPUs (AMD EPYC).", "PBE0-D3(BJ) relaxations and vibrations, in the DFT code, 4 runs (5 to 6 atoms): 10 to 1,957 s each on 4 vCPUs (AMD EPYC).", "single points in four functionals, with PBE0's charges and bond orders, in the DFT code, 4 runs (5 to 6 atoms): 12 to 144 s each on 4 vCPUs (AMD EPYC).", "PBE0 single points without and with spin–orbit coupling, in the DFT code, 5 runs (5 to 11 atoms): 2 to 176 s each on 4 vCPUs (AMD EPYC).", "CCSD(T) in a triple-zeta basis, and MP2 in a quadruple-zeta one, in the DFT code, 2 runs (6 atoms): 246 to 484 s each on 16 vCPUs (AMD EPYC).", "CCSD(T) in a triple-zeta basis, and MP2 in a quadruple-zeta one, in the DFT code, 2 runs (5 atoms): 5 to 6 s each on 4 vCPUs (AMD EPYC).", "search for the saddle point, with the learned potential OrbMol-v2 (11 atoms): 99 s on 4 vCPUs (AMD EPYC).", "PBE0-D3(BJ) saddle search and vibrations, in the DFT code (11 atoms): 1,204 s on 8 vCPUs (AMD EPYC).", "single points in four functionals, with PBE0's charges and bond orders, in the DFT code (11 atoms): 149 s on 8 vCPUs (AMD EPYC).", "CCSD(T) in a triple-zeta basis, and MP2 in a quadruple-zeta one, in the DFT code, in which at least one calculation stopped for want of memory (11 atoms): 441 s on 16 vCPUs (AMD EPYC).", "CCSD(T) in a triple-zeta basis, and MP2 in a quadruple-zeta one, in the DFT code (11 atoms): 1,478 s on 32 vCPUs (AMD EPYC)."]}